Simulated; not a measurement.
{"formula": "Hf4Zr2Ga3N3", "space_group": "C2/c", "property": "relaxed structure and formation energy", "method": {"name": "r²SCAN", "program": "dft", "known_error": "On compounds other than oxides and halides in our tests, it missed measured formation enthalpies by 0.06 eV per atom and volumes by 1.6% on average. Its competing phases and elements may have used any of our builds. Put on one zero, their energies agreed within 0.13 meV per atom in nine of ten, but about one magnetic run in fifty ended in another state."}, "notes": ["A learned potential took the relaxation's first steps, and DFT finished it. No distortion of lower symmetry was looked for, except any that an order of spins or orbitals brings, so the crystal may be unstable against one.", "The values with spin–orbit coupling rest on a further run, with no atom moved. All the others leave it out.", "The hull is built from a list of measured and predicted phases of these elements, in the same method. Most of those were relaxed by a learned potential and then loosely by DFT, which in a few left the potential's cell as it was.", "In our tests the cohesive energies of 22 transition metals missed by 0.4 eV per atom on average, and a compound carries its elements' errors in proportion.", "The states at the Fermi level are averaged over about 0.1 eV.", "A label such as Hf1 counts that element's sites, in the structure's order.", "Our list of phases has no other structure of this formula, so none was compared."], "values": {"formation_energy_eV_per_atom": -1.237, "energy_above_hull_meV_per_atom": 64, "cohesive_energy_eV_per_atom": 6.21, "band_gap_eV": 0.0, "states_at_fermi_level_per_eV_per_atom": 0.33, "unenhanced_sommerfeld_coefficient_mJ_per_K2_per_mol_of_atoms": 0.77, "density_g_per_cm3": 10.18, "volume_Å3_per_atom": 15.61, "magnetic_order": "none", "formation_energy_with_spin_orbit_eV_per_atom": -1.237, "band_gap_with_spin_orbit_eV": 0.0, "states_at_fermi_level_with_spin_orbit_per_eV_per_atom": 0.32, "dimensions_of_bonding": 3, "is_polar": false, "nearest_neighbours_Å": {"Hf–N": 2.23, "Zr–N": 2.29, "Hf–Ga": 2.86}, "neighbours": {"Hf1 and Hf2": "3 N at 2.23 Å, 3 Ga at 2.86 to 2.87 Å, 5 Hf at 3.11 to 3.24 Å and 4 Zr at 3.16 to 3.24 Å", "Zr": "3 N (2 at 2.29 and 1 at 2.30 Å), 3 Ga at 2.92 Å, 8 Hf (2 at 3.16, 2 at 3.21 and 4 at 3.24 Å) and 1 Zr at 3.21 Å", "Ga1 and Ga2": "4 Hf at 2.86 to 2.87 Å, 2 Zr at 2.92 Å and 4 Ga at 3.13 Å", "N1 and N2": "4 Hf at 2.23 Å and 2 Zr at 2.29 to 2.30 Å [NHf₄Zr₂ octahedron]"}, "lowest_mixture_of_other_formulas": [{"formula": "HfN", "space_group": "P6_3/mmc", "share_of_atoms": 0.5, "formation_energy_eV_per_atom": -1.918, "structure_is_from": "OQMD"}, {"formula": "ZrGa", "space_group": "I4_1/amd", "share_of_atoms": 0.333, "formation_energy_eV_per_atom": -0.724, "structure_is_from": "the Materials Project"}, {"formula": "HfGa", "space_group": "I4_1/amd", "share_of_atoms": 0.167, "formation_energy_eV_per_atom": -0.604, "structure_is_by_analogy": true}], "energy_above_that_mixture_meV_per_atom": 64}, "structure": {"cell": {"a": 9.679, "b": 5.59, "c": 14.216, "beta": 103.12}, "sites": [["Hf", "8f", 0.1131, 0.0857, 0.0895], ["Hf", "8f", 0.2214, 0.0823, 0.4105], ["Zr", "8f", 0.0508, 0.4174, 0.9051], ["Ga", "4e", 0, 0.9376, 0.25], ["Ga", "8f", 0.1772, 0.4062, 0.2506], ["N", "4c", 0.25, 0.25, 0], ["N", "8f", 0.0848, 0.2458, 0.5]], "relaxed_in": "r²SCAN", "before_relaxation": {"source": "a calculated one from the Open Quantum Materials Database", "space_group": "C2/c", "cell": {"a": 9.695, "b": 5.599, "c": 14.298, "beta": 103.08}, "sites": [["Hf", "8f", 0.1128, 0.0858, 0.0891], ["Hf", "8f", 0.2218, 0.0819, 0.4109], ["Zr", "8f", 0.0507, 0.4177, 0.905], ["Ga", "4e", 0, 0.9378, 0.25], ["Ga", "8f", 0.177, 0.4058, 0.2507], ["N", "4c", 0.25, 0.25, 0], ["N", "8f", 0.0852, 0.2446, 0.5]]}}, "notes_on_the_results": {"notes": ["Through its 3 N, each Hf shares edges with 2 Hf and 1 Zr, and corners with 5 Hf (Hf–N–Hf 92 to 180°) and 4 Zr. Through its 3 N, Zr shares edges with 2 Hf and 1 Zr, and corners with 8 Hf and 1 Zr (Zr–N–Zr 180°). That count leaves out Ga.", "The formation energy is relative to hcp Hf, ω-Zr (lower in r²SCAN than its usual form), α-Ga and N₂ molecules.", "The HfN in the mixture lies 39 meV per atom below a measured form, which is in space group Fm-3m (COD 1539063).", "The HfGa in the mixture lies 29 meV per atom below a measured form, which is in space group Pbcm (COD 1522450).", "No lower state came from starting with parallel spins."]}, "run_times": {"relaxation_and_ground_state": ["The learned potential PET-MAD, first guess at the structure, which DFT may not use (24 atoms): 14 s on 4 vCPUs (Intel Xeon).", "r²SCAN single point, 5 runs (24 atoms): from 15 s (30 k-points, spin-polarised) to 51 s (243 k-points) on 16 vCPUs (Intel Xeon), summing to 2.8 min.", "r²SCAN relaxation, 2 runs (24 atoms): 50 s (120 k-points, 6 steps) and 68 s (243 k-points, 4 steps) on 16 vCPUs (Intel Xeon).", "r²SCAN single point with band energies (24 atoms, 144 k-points, bands at 164 k-points): 27 s on 16 vCPUs (AMD EPYC).", "r²SCAN single point with density of states (24 atoms, 54 k-points, 432-point k-mesh for the density of states): 37 s on 16 vCPUs (Intel Xeon).", "r²SCAN+SOC single point with density of states (24 atoms, 54 k-points, 432-point k-mesh for the density of states): 2.7 min on 16 vCPUs (Intel Xeon).", "Together these used 2.3 vCPU-hours."]}}